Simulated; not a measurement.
{"formula": "Na5Co2O5", "space_group": "C2/c", "property": "altermagnetism and spin splitting", "method": {"name": "r²SCAN+U (U = 2.3 eV on Co)", "program": "dft", "known_error": "Its classing of a given order agreed with a second analysis for all 137 antiferromagnets in our tests, and r²SCAN overstated the largest splitting by 40% in the one metal that we set against photoemission (Yang et al., arXiv:2405.12575)."}, "notes": ["The remaining notes are on the crystal's structure and ground state.", "In our tests on oxides, the gap in r²SCAN with a U missed measured ones by 0.5 eV on average, and was about as often too wide as too narrow.", "r²SCAN+U can choose the wrong magnetic order, or give one to a crystal that really has none."], "values": {"is_altermagnet": true, "largest_spin_moment_within_a_sphere_μB": 2.72, "wave_type": "d", "mean_splitting_in_the_top_1_eV_of_filled_states_eV": 0.014, "mean_splitting_in_the_bottom_1_eV_of_empty_states_eV": 0.019, "largest_splitting_in_those_filled_states_eV": 0.071, "is_clearly_below_other_sorts_of_order": true, "best_other_order_less_best_altermagnet_meV_per_magnetic_atom": 0.5}, "structure": {"cell": {"a": 14.818, "b": 8.037, "c": 11.397, "beta": 105.24}, "sites": [["Na", "8f", 0.0125, 0.1104, 0.1243], ["Na", "8f", 0.1054, 0.1695, 0.789], ["Na", "8f", 0.106, 0.4049, 0.3111], ["Na", "8f", 0.162, 0.3322, 0.0374], ["Na", "8f", 0.1983, 0.0927, 0.5162], ["Co", "8f", 0.0509, 0.3637, 0.5567], ["Co", "8f", 0.2362, 0.1215, 0.269], ["O", "8f", 0.0046, 0.179, 0.9103], ["O", "8f", 0.0217, 0.4181, 0.108], ["O", "8f", 0.1255, 0.1122, 0.3093], ["O", "8f", 0.176, 0.3693, 0.5691], ["O", "8f", 0.2225, 0.37, 0.8666]], "relaxed_in": "r²SCAN+U (U = 2.3 eV on Co)", "starting_structure": "a calculated one from the Materials Project"}, "ground_state": {"method": "r²SCAN+U", "program": "dft", "energy_above_hull_meV_per_atom": 4, "magnetic_order": "antiferromagnetic"}, "notes_on_the_results": {"notes": ["In the calculated order, spins are parallel out to 2.78 Å, and opposed in all of the Co1–Co2 pairs at 3.26 Å and in all of the Co2–Co2 pairs at 4.07 Å. An element's sites are numbered as they come in the structure. The real crystal's pattern can be another.", "It is an altermagnet, of d-wave type. No translation or inversion takes one spin's atoms to the other's, but a twofold rotation does. So the two spins' bands are split, with a sign that changes across two surfaces through Γ. Of the orders that were searched, the best that isn't an altermagnet lies 0.5 meV per Co higher. That compares the best order of each sort on the structure and k-points of the search's rougher runs, and so leaves out what each gains by relaxing. An order that alternates from cell to cell is no altermagnet. For each of the 5 distinct ways to double the cell, the one that is most like this order was also run, with no atom moved from this order's own relaxed structure. The lowest of those, which alternates across the (100) planes, lies 0.5 meV per Co higher. The energy that is given for the best other order counts the lowest of the doubled cells too.", "The splittings leave out spin–orbit coupling, and are between each band and the same band of the other spin at its k-point. A mean splitting is over a mesh of 251 k-points that is skewed to keep off the planes where symmetry allows no splitting. The largest splitting found in the top 1 eV of the filled states is 0.071 eV, between −0.74 and −0.67 eV from the valence top, at a point near k = (0.33, 0.4, 0.17). Bands are paired in order of energy, which understates a splitting where they cross. Here k is in the reciprocal axes of the conventional cell."]}, "run_times": {"this_property": ["r²SCAN+U single point with band energies (48 atoms, 72 k-points, bands at 125 k-points, spin-polarised): 3.2 min on 16 vCPUs (AMD EPYC).", "r²SCAN+U single point, 6 runs (spin-polarised): from 63 s (48 atoms, 48 k-points) to 3.8 min (96 atoms, 24 k-points) on 16 vCPUs (AMD EPYC), summing to 13 min.", "Together these used 4.4 vCPU-hours."]}}